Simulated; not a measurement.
{"formula": "Gd3CoNi", "space_group": "C2/m", "property": "plasma frequency and Fermi velocity", "method": {"name": "r²SCAN", "program": "The DFT code and BoltzTraP2 26.3.1", "known_error": "In our tests on 28 metals, its plasma frequencies missed the measured ones by 13% in the median and were mostly too high, most of all in the magnets Fe and FeSn, at 1.7 and 2.6 times the measured."}, "notes": ["BoltzTraP2 interpolated the bands from 2018 irreducible k-points. The sums over the Fermi surface are at 300 K, without spin–orbit coupling. The plasma frequency is Drude's, unscreened. All electrons are taken to have one mean free path λ, which isn't calculated. Correlations that make electrons heavier are left out.", "These are the figures of the magnetic order that is given, and can change much with that order.", "The remaining notes are on the crystal's structure and ground state.", "r²SCAN puts the magnetic metals Cr, Fe and Co too low in energy beside many of their compounds, so one that has been made can seem unstable, most of all where that element is among its competing phases.", "r²SCAN can give a metal moments that are too large, or that the real one lacks, and can choose the wrong order."], "structure": {"cell": {"a": 13.343, "b": 3.763, "c": 9.741, "beta": 107.79}, "sites": [["Gd", "4i", 0.1016, 0, 0.1767], ["Gd", "4i", 0.3588, 0, 0.132], ["Gd", "4i", 0.3682, 0, 0.5059], ["Co", "4i", 0.2366, 0, 0.7255], ["Ni", "4i", 0.0395, 0, 0.6353]], "relaxed_in": "r²SCAN", "starting_structure": "a measured one from the Crystallography Open Database"}, "values": {"plasma_frequency_eV": 2.54, "rms_fermi_velocity_1e5_m_per_s": 2.68, "resistivity_times_mean_free_path_1e-16_ohm_m2": 22.3, "lowest_plasma_frequency_eV": 2.09, "highest_plasma_frequency_eV": 2.91, "resistivity_times_mean_free_path_along_best_axis_1e-16_ohm_m2": 17.7, "resistivity_times_mean_free_path_along_worst_axis_1e-16_ohm_m2": 30.4, "spin_polarisation_of_current_percent": -3}, "ground_state": {"method": "r²SCAN", "program": "dft", "energy_above_hull_meV_per_atom": 19, "magnetic_order": "ferrimagnetic"}, "notes_on_the_results": {"notes": ["The plasma frequency is 2.91 eV along b, 2.55 at 3° from the normal to the bc plane and 2.09 at 3° from c, with a root mean square of 2.54.", "The resistivity times λ is 17.7 × 10⁻¹⁶ Ω m² along b, 22.2 at 4° from the normal to the bc plane and 30.4 at 4° from c, with a harmonic mean of 22.3.", "The mean plasma frequency is 1.77 eV for the majority spin and 1.82 eV for the minority spin, which add in squares. In these sums the two spins have 0.47 and 0.33 states per eV and atom, with root-mean-square velocities of 2.44 and 2.98 × 10⁵ m/s. With one relaxation time, the current's spin polarisation is 3%, in favour of the minority spin."]}, "run_times": {"this_property": ["r²SCAN single point with band energies, 19 runs (10 atoms, 400 k-points, spin-polarised): from 47 s to 2.2 min (both of those: bands at 160 k-points) on 16 vCPUs, summing to 22 min.", "BoltzTraP2, band interpolation and Boltzmann transport, 4 runs (10 atoms, 16 bands): from 5 s (111 irreducible k-points) to 28 s (2,018 irreducible k-points) on 4 vCPUs (AMD EPYC), summing to 46 s.", "Together these used 5.8 vCPU-hours."]}}